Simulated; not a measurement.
{"material": "amorphous Er₂Ti₂O₇ on GaN", "family": "amorphous insulators on GaN and silicon carbide", "design": {"channel": "GaN", "host": "Ti", "guest": "Er", "share": 0.5, "nitrogen": 0}, "what": "one periodic stack of amorphous Er₂Ti₂O₇ and GaN(0001), with two interfaces", "formula": "Er20Ga120Ti20H18N120O79", "method": "Quenched from the melt with the learned potential PET-MAD, and partly relaxed in r²SCAN (our DFT code) with the channel's inner planes held. The barriers use this stack's line-up, HSE06 edges for the channel, and dielectric-dependent PBE0 edges for the vibrating glass. The channel is two mirrored halves, whose backs are capped with hydrogen and face each other across a gap.", "check_against_measurements": {"summary": "Barriers for holes were compared with 18 photoemission values from three groups, mostly of simple oxides on GaN. A change of insulator within one group's values was 0.63 eV off, against 1.03 eV for predicting no change, but among the metal oxides alone it was hardly better than predicting no change. Barriers for electrons failed the same check (1.6 eV off, no better than no change), and oxynitrides, the interface's own dipole and the other properties are unchecked.", "properties": {"barrier for holes": {"bar": "missed, with an error in a change of 0.63 eV, where 0.5 was allowed and predicting no change gives 1.03", "least_change_taken_as_resolved": "0.65 eV"}}, "failed": {"barrier for electrons": "an error in a change of 1.63 eV, against a bar of 0.50 and 1.60 for predicting no change"}}, "known_limit": "Against 12 measured cases on GaN and SiC, ten of this method's conduction edges were within about 0.8 eV, as often high as low. MgO's was about 3 eV too low, and that of an oxide of Al and Ti 1.5 eV too high. So a change in the barrier for electrons between insulators was no better than predicting none. Where our DFT code holds a lanthanide's 4f shell in the core, it uses pslibrary's PAW files with an added f projector. That projector was set by agreement with VASP, so a repeat in VASP isn't wholly independent.", "caveats": ["The learned potential treated Er as Y. DFT has Er with its 4f shell in the core, so the edges leave out any 4f levels.", "By our own rule, a cell is partly crystallised if its cations' strongest Bragg peak is over half a perfect crystal's. Glassy ones have 0.15 to 0.4 of it, and some lie between.", "The hybrid's gaps of these glasses can miss those of real films by about 2 eV either way. Silica's is 9.9 eV against a measured 8.9 (Afanas'ev and Stesmans, 2000), and MgO's barriers on GaN are 2.3 eV for holes and 0.1 for electrons, against a measured 1.2 and 2.8 (Supardan and colleagues, 2019)."], "against_photoemission": "This very pair wasn't compared. In the check's TiO₂ on GaN, the insulator's conduction edge over the channel's valence edge is 0.53 eV above one group's measured value, and the barrier for holes is 0.34 eV above one group's measured value. This design may miss by another amount.", "quench_ps": 13.8, "partly_crystallised": false, "strongest_bragg_peak_of_the_cations": 0.302, "barriers_ev": {"electrons": 1.706, "holes": 0.504}, "r2scan_gap_at_one_k_point_ev": 2.254, "largest_force_left_ev_angstrom": 0.144, "structure_from_learned_potential": {"lattice_angstrom": [[9.567, 5.524, 0.0], [-9.567, 5.524, 0.0], [0.0, 0.0, 45.939]], "sites_fractional": [["Ga", 0.9879, 0.4969, 0.612], ["Ga", 0.1609, 0.8317, 0.6131], ["Ga", 0.9969, 0.9962, 0.6118], ["Ga", 0.1483, 0.3232, 0.6121], ["Ga", 0.3276, 0.6622, 0.6025], ["Ga", 0.326, 0.1616, 0.61], ["Ga", 0.487, 0.4912, 0.6126], ["Ga", 0.6657, 0.8306, 0.6105], ["Ga", 0.4875, 0.9919, 0.6104], ["Ga", 0.6579, 0.3321, 0.6098], ["Ga", 0.8265, 0.6639, 0.6123], ["Ga", 0.8219, 0.1633, 0.6085], ["N", 0.1604, 0.6644, 0.5977], ["N", 0.3229, 0.9931, 0.5962], ["N", 0.1593, 0.1643, 0.597], ["N", 0.3203, 0.4909, 0.5974], ["N", 0.4976, 0.8287, 0.5964], ["N", 0.4896, 0.3294, 0.5963], ["N", 0.6568, 0.6585, 0.5977], ["N", 0.8313, 0.999, 0.5967], ["N", 0.6532, 0.1611, 0.5961], ["N", 0.8255, 0.4991, 0.5965], ["N", 0.9943, 0.8279, 0.5974], ["N", 0.9901, 0.3335, 0.5966], ["Ga", 0.1634, 0.6669, 0.5539], ["Ga", 0.3317, 0.999, 0.5542], ["Ga", 0.1655, 0.1661, 0.5546], ["Ga", 0.3322, 0.4964, 0.5538], ["Ga", 0.5021, 0.8349, 0.5533], ["Ga", 0.4987, 0.3327, 0.5543], ["Ga", 0.6658, 0.665, 0.555], ["Ga", 0.8342, 0.0001, 0.5542], ["Ga", 0.6649, 0.1665, 0.554], ["Ga", 0.8323, 0.5003, 0.5544], ["Ga", 0.9992, 0.8326, 0.5549], ["Ga", 0.9993, 0.334, 0.5543], ["N", 0.0, 0.5, 0.5403], ["N", 0.1667, 0.8333, 0.5403], ["N", 0.0, 0.0, 0.5403], ["N", 0.1667, 0.3333, 0.5403], ["N", 0.3333, 0.6667, 0.5403], ["N", 0.3333, 0.1667, 0.5403], ["N", 0.5, 0.5, 0.5403], ["N", 0.6667, 0.8333, 0.5403], ["N", 0.5, 0.0, 0.5403], ["N", 0.6667, 0.3333, 0.5403], ["N", 0.8333, 0.6667, 0.5403], ["N", 0.8333, 0.1667, 0.5403], ["Ga", 0.0, 0.5, 0.4977], ["Ga", 0.1667, 0.8333, 0.4977], ["Ga", 0.0, 0.0, 0.4977], ["Ga", 0.1667, 0.3333, 0.4977], ["Ga", 0.3333, 0.6667, 0.4977], ["Ga", 0.3333, 0.1667, 0.4977], ["Ga", 0.5, 0.5, 0.4977], ["Ga", 0.6667, 0.8333, 0.4977], ["Ga", 0.5, 0.0, 0.4977], ["Ga", 0.6667, 0.3333, 0.4977], ["Ga", 0.8333, 0.6667, 0.4977], ["Ga", 0.8333, 0.1667, 0.4977], ["N", 0.1667, 0.6667, 0.4837], ["N", 0.3333, 1.0, 0.4837], ["N", 0.1667, 0.1667, 0.4837], ["N", 0.3333, 0.5, 0.4837], ["N", 0.5, 0.8333, 0.4837], ["N", 0.5, 0.3333, 0.4837], ["N", 0.6667, 0.6667, 0.4837], ["N", 0.8333, 1.0, 0.4837], ["N", 0.6667, 0.1667, 0.4837], ["N", 0.8333, 0.5, 0.4837], ["N", 0.0, 0.8333, 0.4837], ["N", 1.0, 0.3333, 0.4837], ["Ga", 0.1667, 0.6667, 0.4411], ["Ga", 0.3333, 1.0, 0.4411], ["Ga", 0.1667, 0.1667, 0.4411], ["Ga", 0.3333, 0.5, 0.4411], ["Ga", 0.5, 0.8333, 0.4411], ["Ga", 0.5, 0.3333, 0.4411], ["Ga", 0.6667, 0.6667, 0.4411], ["Ga", 0.8333, 1.0, 0.4411], ["Ga", 0.6667, 0.1667, 0.4411], ["Ga", 0.8333, 0.5, 0.4411], ["Ga", 0.0, 0.8333, 0.4411], ["Ga", 1.0, 0.3333, 0.4411], ["N", 0.0, 0.5, 0.4272], ["N", 0.1667, 0.8333, 0.4272], ["N", 0.0, 0.0, 0.4272], ["N", 0.1667, 0.3333, 0.4272], ["N", 0.3333, 0.6667, 0.4272], ["N", 0.3333, 0.1667, 0.4272], ["N", 0.5, 0.5, 0.4272], ["N", 0.6667, 0.8333, 0.4272], ["N", 0.5, 0.0, 0.4272], ["N", 0.6667, 0.3333, 0.4272], ["N", 0.8333, 0.6667, 0.4272], ["N", 0.8333, 0.1667, 0.4272], ["Ga", 0.0, 0.5, 0.3846], ["Ga", 0.1667, 0.8333, 0.3846], ["Ga", 0.0, 0.0, 0.3846], ["Ga", 0.1667, 0.3333, 0.3846], ["Ga", 0.3333, 0.6667, 0.3846], ["Ga", 0.3333, 0.1667, 0.3846], ["Ga", 0.5, 0.5, 0.3846], ["Ga", 0.6667, 0.8333, 0.3846], ["Ga", 0.5, 0.0, 0.3846], ["Ga", 0.6667, 0.3333, 0.3846], ["Ga", 0.8333, 0.6667, 0.3846], ["Ga", 0.8333, 0.1667, 0.3846], ["N", 0.1667, 0.6667, 0.3707], ["N", 0.3333, 1.0, 0.3707], ["N", 0.1667, 0.1667, 0.3707], ["N", 0.3333, 0.5, 0.3707], ["N", 0.5, 0.8333, 0.3707], ["N", 0.5, 0.3333, 0.3707], ["N", 0.6667, 0.6667, 0.3707], ["N", 0.8333, 1.0, 0.3707], ["N", 0.6667, 0.1667, 0.3707], ["N", 0.8333, 0.5, 0.3707], ["N", 0.0, 0.8333, 0.3707], ["N", 1.0, 0.3333, 0.3707], ["H", 0.3333, 1.0, 0.3485], ["H", 0.1667, 0.1667, 0.3485], ["H", 0.3333, 0.5, 0.3485], ["H", 0.5, 0.8333, 0.3485], ["H", 0.6667, 0.6667, 0.3485], ["H", 0.6667, 0.1667, 0.3485], ["H", 0.8333, 0.5, 0.3485], ["H", 0.0, 0.8333, 0.3485], ["H", 1.0, 0.3333, 0.3485], ["Ga", 0.0016, 0.5052, 0.9983], ["Ga", 0.1726, 0.8313, 0.9983], ["Ga", 0.0069, 0.0016, 0.9994], ["Ga", 0.1681, 0.3314, 0.0001], ["Ga", 0.3315, 0.6611, 0.9982], ["Ga", 0.335, 0.1647, 0.9996], ["Ga", 0.4951, 0.4953, 0.999], ["Ga", 0.6697, 0.8347, 0.0066], ["Ga", 0.5036, 0.0032, 0.9999], ["Ga", 0.6676, 0.3282, 0.9994], ["Ga", 0.8396, 0.6613, 0.0053], ["Ga", 0.8376, 0.1733, 0.9998], ["N", 0.1723, 0.6686, 0.0142], ["N", 0.3353, 0.9996, 0.0142], ["N", 0.1696, 0.1659, 0.0147], ["N", 0.3338, 0.4989, 0.0144], ["N", 0.5004, 0.8313, 0.0128], ["N", 0.5009, 0.3324, 0.0135], ["N", 0.67, 0.6652, 0.0125], ["N", 0.8383, 0.0019, 0.013], ["N", 0.6687, 0.1645, 0.0152], ["N", 0.8305, 0.4937, 0.0153], ["N", 0.0039, 0.832, 0.0129], ["N", 0.005, 0.3393, 0.0134], ["Ga", 0.1674, 0.6669, 0.056], ["Ga", 0.3335, 0.0003, 0.0562], ["Ga", 0.1683, 0.1676, 0.0566], ["Ga", 0.3329, 0.4999, 0.0563], ["Ga", 0.4973, 0.8329, 0.0566], ["Ga", 0.5, 0.3326, 0.0559], ["Ga", 0.6658, 0.6644, 0.0574], ["Ga", 0.836, 0.0027, 0.0569], ["Ga", 0.6668, 0.1666, 0.0567], ["Ga", 0.833, 0.4972, 0.0573], ["Ga", 0.0026, 0.8347, 0.0566], ["Ga", 0.0014, 0.3352, 0.056], ["N", 0.0, 0.5, 0.0705], ["N", 0.1667, 0.8333, 0.0705], ["N", 0.0, 0.0, 0.0705], ["N", 0.1667, 0.3333, 0.0705], ["N", 0.3333, 0.6667, 0.0705], ["N", 0.3333, 0.1667, 0.0705], ["N", 0.5, 0.5, 0.0705], ["N", 0.6667, 0.8333, 0.0705], ["N", 0.5, 0.0, 0.0705], ["N", 0.6667, 0.3333, 0.0705], ["N", 0.8333, 0.6667, 0.0705], ["N", 0.8333, 0.1667, 0.0705], ["Ga", 0.0, 0.5, 0.1131], ["Ga", 0.1667, 0.8333, 0.1131], ["Ga", 0.0, 0.0, 0.1131], ["Ga", 0.1667, 0.3333, 0.1131], ["Ga", 0.3333, 0.6667, 0.1131], ["Ga", 0.3333, 0.1667, 0.1131], ["Ga", 0.5, 0.5, 0.1131], ["Ga", 0.6667, 0.8333, 0.1131], ["Ga", 0.5, 0.0, 0.1131], ["Ga", 0.6667, 0.3333, 0.1131], ["Ga", 0.8333, 0.6667, 0.1131], ["Ga", 0.8333, 0.1667, 0.1131], ["N", 0.1667, 0.6667, 0.127], ["N", 0.3333, 1.0, 0.127], ["N", 0.1667, 0.1667, 0.127], ["N", 0.3333, 0.5, 0.127], ["N", 0.5, 0.8333, 0.127], ["N", 0.5, 0.3333, 0.127], ["N", 0.6667, 0.6667, 0.127], ["N", 0.8333, 1.0, 0.127], ["N", 0.6667, 0.1667, 0.127], ["N", 0.8333, 0.5, 0.127], ["N", 0.0, 0.8333, 0.127], ["N", 1.0, 0.3333, 0.127], ["Ga", 0.1667, 0.6667, 0.1696], ["Ga", 0.3333, 1.0, 0.1696], ["Ga", 0.1667, 0.1667, 0.1696], ["Ga", 0.3333, 0.5, 0.1696], ["Ga", 0.5, 0.8333, 0.1696], ["Ga", 0.5, 0.3333, 0.1696], ["Ga", 0.6667, 0.6667, 0.1696], ["Ga", 0.8333, 1.0, 0.1696], ["Ga", 0.6667, 0.1667, 0.1696], ["Ga", 0.8333, 0.5, 0.1696], ["Ga", 0.0, 0.8333, 0.1696], ["Ga", 1.0, 0.3333, 0.1696], ["N", 0.0, 0.5, 0.1835], ["N", 0.1667, 0.8333, 0.1835], ["N", 0.0, 0.0, 0.1835], ["N", 0.1667, 0.3333, 0.1835], ["N", 0.3333, 0.6667, 0.1835], ["N", 0.3333, 0.1667, 0.1835], ["N", 0.5, 0.5, 0.1835], ["N", 0.6667, 0.8333, 0.1835], ["N", 0.5, 0.0, 0.1835], ["N", 0.6667, 0.3333, 0.1835], ["N", 0.8333, 0.6667, 0.1835], ["N", 0.8333, 0.1667, 0.1835], ["Ga", 0.0, 0.5, 0.2261], ["Ga", 0.1667, 0.8333, 0.2261], ["Ga", 0.0, 0.0, 0.2261], ["Ga", 0.1667, 0.3333, 0.2261], ["Ga", 0.3333, 0.6667, 0.2261], ["Ga", 0.3333, 0.1667, 0.2261], ["Ga", 0.5, 0.5, 0.2261], ["Ga", 0.6667, 0.8333, 0.2261], ["Ga", 0.5, 0.0, 0.2261], ["Ga", 0.6667, 0.3333, 0.2261], ["Ga", 0.8333, 0.6667, 0.2261], ["Ga", 0.8333, 0.1667, 0.2261], ["N", 0.1667, 0.6667, 0.2401], ["N", 0.3333, 1.0, 0.2401], ["N", 0.1667, 0.1667, 0.2401], ["N", 0.3333, 0.5, 0.2401], ["N", 0.5, 0.8333, 0.2401], ["N", 0.5, 0.3333, 0.2401], ["N", 0.6667, 0.6667, 0.2401], ["N", 0.8333, 1.0, 0.2401], ["N", 0.6667, 0.1667, 0.2401], ["N", 0.8333, 0.5, 0.2401], ["N", 0.0, 0.8333, 0.2401], ["N", 1.0, 0.3333, 0.2401], ["H", 0.3333, 1.0, 0.2623], ["H", 0.1667, 0.1667, 0.2623], ["H", 0.3333, 0.5, 0.2623], ["H", 0.5, 0.8333, 0.2623], ["H", 0.6667, 0.6667, 0.2623], ["H", 0.6667, 0.1667, 0.2623], ["H", 0.8333, 0.5, 0.2623], ["H", 0.0, 0.8333, 0.2623], ["H", 1.0, 0.3333, 0.2623], ["O", 0.4615, 0.9624, 0.6491], ["O", 0.8374, 0.5533, 0.7085], ["O", 0.8272, 0.676, 0.6536], ["Er", 0.6381, 0.4949, 0.6784], ["O", 0.0407, 0.0191, 0.9606], ["O", 0.3192, 0.3233, 0.914], ["Ti", 0.9992, 0.6649, 0.6765], ["Er", 0.6592, 0.2872, 0.8736], ["O", 0.2891, 0.7619, 0.7562], ["Ti", 0.8302, 0.8483, 0.674], ["Ti", 0.8803, 0.7329, 0.7341], ["O", 0.5257, 0.1532, 0.9129], ["Er", 0.5428, 0.8392, 0.8991], ["Er", 0.6101, 0.1583, 0.674], ["O", 0.3193, 0.6371, 0.9587], ["O", 0.0615, 0.9428, 0.8031], ["O", 0.3365, 0.0001, 0.7789], ["Er", 0.1426, 0.6634, 0.93], ["Ti", 0.6593, 0.4165, 0.7439], ["Ti", 0.8902, 0.9862, 0.8844], ["O", 0.3028, 0.1282, 0.6493], ["O", 0.0317, 0.6927, 0.8918], ["O", 0.1992, 0.1571, 0.7586], ["Er", 0.8663, 0.4907, 0.8049], ["O", 0.3108, 0.2207, 0.816], ["Er", 0.9958, 0.2978, 0.8958], ["O", 0.664, 0.3184, 0.9604], ["O", 0.3909, 0.6401, 0.7016], ["O", 0.7034, 0.8385, 0.6495], ["O", 0.2578, 0.0314, 0.9039], ["O", 0.8048, 0.2349, 0.7013], ["Ti", 0.0456, 0.7951, 0.8618], ["O", 0.1148, 0.6426, 0.7003], ["Er", 0.4868, 0.1717, 0.8098], ["O", 0.5516, 0.0842, 0.746], ["O", 0.2738, 0.47, 0.804], ["O", 0.4367, 0.5948, 0.7621], ["O", 0.204, 0.1577, 0.7009], ["O", 0.8769, 0.0307, 0.6933], ["O", 0.9766, 0.5291, 0.6509], ["O", 0.4545, 0.4716, 0.652], ["O", 0.3533, 0.8646, 0.9098], ["O", 0.5138, 0.3191, 0.77], ["O", 0.5139, 0.0223, 0.96], ["Ti", 0.3609, 0.0045, 0.937], ["Ti", 0.6758, 0.0408, 0.7304], ["Er", 0.3478, 0.8187, 0.6872], ["O", 0.1298, 0.4631, 0.7538], ["O", 0.9684, 0.7022, 0.7657], ["O", 0.9104, 0.3329, 0.8223], ["Ti", 0.456, 0.9111, 0.7707], ["O", 0.4338, 0.4371, 0.8489], ["Er", 0.5283, 0.3567, 0.9329], ["O", 0.3098, 0.9874, 0.7003], ["O", 0.9552, 0.6934, 0.8289], ["O", 0.4307, 0.1603, 0.8581], ["O", 0.4648, 0.6124, 0.9087], ["O", 0.1139, 0.575, 0.8046], ["O", 0.5847, 0.0414, 0.8031], ["O", 0.0073, 0.9738, 0.6519], ["Er", 0.4709, 0.4696, 0.8012], ["Ti", 0.9297, 0.2029, 0.6768], ["O", 0.0028, 0.9356, 0.8645], ["O", 0.1057, 0.3002, 0.6514], ["Ti", 0.7016, 0.1703, 0.9356], ["O", 0.7068, 0.029, 0.9176], ["O", 0.4769, 0.4672, 0.7138], ["O", 0.2196, 0.8618, 0.9593], ["O", 0.0642, 0.3113, 0.7057], ["Er", 0.0128, 0.1065, 0.7329], ["O", 0.7079, 0.7238, 0.7039], ["Ti", 0.168, 0.1629, 0.9391], ["O", 0.8386, 0.1988, 0.9614], ["Ti", 0.1025, 0.3925, 0.8221], ["O", 0.9919, 0.8336, 0.6997], ["O", 0.045, 0.2071, 0.8043], ["O", 0.8873, 0.8862, 0.7509], ["Ti", 0.5213, 0.6427, 0.7257], ["O", 0.1526, 0.8202, 0.6544], ["O", 0.3343, 0.1559, 0.958], ["Er", 0.3704, 0.138, 0.7363], ["O", 0.6721, 0.6155, 0.8196], ["O", 0.5204, 0.9744, 0.8618], ["O", 0.1388, 0.3555, 0.8577], ["O", 0.9948, 0.5771, 0.9639], ["O", 0.798, 0.3966, 0.76], ["Ti", 0.2634, 0.5896, 0.7747], ["O", 0.3997, 0.7836, 0.804], ["Er", 0.8146, 0.1251, 0.8016], ["Ti", 0.152, 0.1259, 0.7964], ["O", 0.6372, 0.4484, 0.8926], ["O", 0.1686, 0.4848, 0.9153], ["O", 0.7998, 0.1708, 0.6478], ["O", 0.5766, 0.2997, 0.7109], ["O", 0.6742, 0.3455, 0.827], ["Er", 0.8306, 0.792, 0.7975], ["O", 0.8451, 0.1307, 0.7538], ["O", 0.2311, 0.8785, 0.8478], ["O", 0.7224, 0.9049, 0.8146], ["O", 0.4812, 0.4948, 0.9598], ["O", 0.5844, 0.8725, 0.7505], ["Ti", 0.361, 0.9887, 0.8763], ["O", 0.1806, 0.3112, 0.9602], ["O", 0.7373, 0.8188, 0.8905], ["O", 0.6997, 0.5976, 0.7544], ["O", 0.6443, 0.341, 0.6491], ["O", 0.8108, 0.3058, 0.9065], ["O", 0.0428, 0.1316, 0.9078], ["Er", 0.2833, 0.2552, 0.8673], ["Ti", 0.3316, 0.5025, 0.933], ["Er", 0.6123, 0.6061, 0.8679], ["O", 0.5758, 0.964, 0.6977], ["Er", 0.2813, 0.395, 0.6859], ["O", 0.5116, 0.7352, 0.8548], ["Ti", 0.5466, 0.87, 0.8301], ["Er", 0.9648, 0.4364, 0.7251], ["O", 0.8637, 0.1052, 0.864], ["Ti", 0.1831, 0.0155, 0.6758], ["Er", 0.157, 0.7991, 0.7962]]}, "structure_after_r2scan": {"lattice_angstrom": [[9.567, 5.524, 0.0], [-9.567, 5.524, 0.0], [0.0, 0.0, 45.939]], "sites_fractional": [["Ga", 0.9935, 0.5006, 0.6125], ["Ga", 0.1659, 0.8348, 0.6138], ["Ga", 0.0022, 0.9989, 0.6123], ["Ga", 0.1536, 0.3258, 0.6117], ["Ga", 0.3321, 0.6651, 0.6034], ["Ga", 0.3311, 0.1644, 0.6102], ["Ga", 0.4936, 0.4944, 0.6128], ["Ga", 0.672, 0.8343, 0.611], ["Ga", 0.493, 0.9957, 0.6112], ["Ga", 0.6629, 0.3354, 0.6103], ["Ga", 0.832, 0.6669, 0.613], ["Ga", 0.8275, 0.1661, 0.609], ["N", 0.165, 0.6677, 0.5979], ["N", 0.328, 0.9954, 0.5965], ["N", 0.164, 0.1662, 0.597], ["N", 0.3259, 0.494, 0.5977], ["N", 0.5025, 0.8317, 0.597], ["N", 0.4947, 0.3319, 0.5964], ["N", 0.6625, 0.6621, 0.598], ["N", 0.8368, 0.0023, 0.5967], ["N", 0.6588, 0.1644, 0.5965], ["N", 0.8307, 0.5021, 0.5969], ["N", 0.9991, 0.8306, 0.5978], ["N", 0.9947, 0.3364, 0.5968], ["Ga", 0.164, 0.6672, 0.5543], ["Ga", 0.3321, 0.9991, 0.5545], ["Ga", 0.166, 0.166, 0.5547], ["Ga", 0.3327, 0.4969, 0.5541], ["Ga", 0.5027, 0.8354, 0.5537], ["Ga", 0.4993, 0.333, 0.5544], ["Ga", 0.6666, 0.6654, 0.5552], ["Ga", 0.8349, 0.0006, 0.5545], ["Ga", 0.6654, 0.1668, 0.5544], ["Ga", 0.8329, 0.5008, 0.5547], ["Ga", 0.9998, 0.8328, 0.5552], ["Ga", 0.9995, 0.3344, 0.5545], ["N", 0.0, 0.5, 0.5403], ["N", 0.1667, 0.8333, 0.5403], ["N", 0.0, 0.0, 0.5403], ["N", 0.1667, 0.3333, 0.5403], ["N", 0.3333, 0.6667, 0.5403], ["N", 0.3333, 0.1667, 0.5403], ["N", 0.5, 0.5, 0.5403], ["N", 0.6667, 0.8333, 0.5403], ["N", 0.5, 0.0, 0.5403], ["N", 0.6667, 0.3333, 0.5403], ["N", 0.8333, 0.6667, 0.5403], ["N", 0.8333, 0.1667, 0.5403], ["Ga", 0.0, 0.5, 0.4977], ["Ga", 0.1667, 0.8333, 0.4977], ["Ga", 0.0, 0.0, 0.4977], ["Ga", 0.1667, 0.3333, 0.4977], ["Ga", 0.3333, 0.6667, 0.4977], ["Ga", 0.3333, 0.1667, 0.4977], ["Ga", 0.5, 0.5, 0.4977], ["Ga", 0.6667, 0.8333, 0.4977], ["Ga", 0.5, 0.0, 0.4977], ["Ga", 0.6667, 0.3333, 0.4977], ["Ga", 0.8333, 0.6667, 0.4977], ["Ga", 0.8333, 0.1667, 0.4977], ["N", 0.1667, 0.6667, 0.4837], ["N", 0.3333, 1.0, 0.4837], ["N", 0.1667, 0.1667, 0.4837], ["N", 0.3333, 0.5, 0.4837], ["N", 0.5, 0.8333, 0.4837], ["N", 0.5, 0.3333, 0.4837], ["N", 0.6667, 0.6667, 0.4837], ["N", 0.8333, 1.0, 0.4837], ["N", 0.6667, 0.1667, 0.4837], ["N", 0.8333, 0.5, 0.4837], ["N", 0.0, 0.8333, 0.4837], ["N", 1.0, 0.3333, 0.4837], ["Ga", 0.1667, 0.6667, 0.4411], ["Ga", 0.3333, 1.0, 0.4411], ["Ga", 0.1667, 0.1667, 0.4411], ["Ga", 0.3333, 0.5, 0.4411], ["Ga", 0.5, 0.8333, 0.4411], ["Ga", 0.5, 0.3333, 0.4411], ["Ga", 0.6667, 0.6667, 0.4411], ["Ga", 0.8333, 1.0, 0.4411], ["Ga", 0.6667, 0.1667, 0.4411], ["Ga", 0.8333, 0.5, 0.4411], ["Ga", 0.0, 0.8333, 0.4411], ["Ga", 1.0, 0.3333, 0.4411], ["N", 0.0, 0.5, 0.4272], ["N", 0.1667, 0.8333, 0.4272], ["N", 0.0, 0.0, 0.4272], ["N", 0.1667, 0.3333, 0.4272], ["N", 0.3333, 0.6667, 0.4272], ["N", 0.3333, 0.1667, 0.4272], ["N", 0.5, 0.5, 0.4272], ["N", 0.6667, 0.8333, 0.4272], ["N", 0.5, 0.0, 0.4272], ["N", 0.6667, 0.3333, 0.4272], ["N", 0.8333, 0.6667, 0.4272], ["N", 0.8333, 0.1667, 0.4272], ["Ga", 0.0, 0.5, 0.3846], ["Ga", 0.1667, 0.8333, 0.3846], ["Ga", 0.0, 0.0, 0.3846], ["Ga", 0.1667, 0.3333, 0.3846], ["Ga", 0.3333, 0.6667, 0.3846], ["Ga", 0.3333, 0.1667, 0.3846], ["Ga", 0.5, 0.5, 0.3846], ["Ga", 0.6667, 0.8333, 0.3846], ["Ga", 0.5, 0.0, 0.3846], ["Ga", 0.6667, 0.3333, 0.3846], ["Ga", 0.8333, 0.6667, 0.3846], ["Ga", 0.8333, 0.1667, 0.3846], ["N", 0.1667, 0.6667, 0.3707], ["N", 0.3333, 1.0, 0.3707], ["N", 0.1667, 0.1667, 0.3707], ["N", 0.3333, 0.5, 0.3707], ["N", 0.5, 0.8333, 0.3707], ["N", 0.5, 0.3333, 0.3707], ["N", 0.6667, 0.6667, 0.3707], ["N", 0.8333, 1.0, 0.3707], ["N", 0.6667, 0.1667, 0.3707], ["N", 0.8333, 0.5, 0.3707], ["N", 0.0, 0.8333, 0.3707], ["N", 1.0, 0.3333, 0.3707], ["H", 0.3333, 1.0, 0.3485], ["H", 0.1667, 0.1667, 0.3485], ["H", 0.3333, 0.5, 0.3485], ["H", 0.5, 0.8333, 0.3485], ["H", 0.6667, 0.6667, 0.3485], ["H", 0.6667, 0.1667, 0.3485], ["H", 0.8333, 0.5, 0.3485], ["H", 0.0, 0.8333, 0.3485], ["H", 1.0, 0.3333, 0.3485], ["Ga", 0.0022, 0.5071, 0.9976], ["Ga", 0.1731, 0.8322, 0.9978], ["Ga", 0.0086, 0.0038, 0.9988], ["Ga", 0.1693, 0.3333, 0.9998], ["Ga", 0.3312, 0.662, 0.9981], ["Ga", 0.3359, 0.1668, 0.9988], ["Ga", 0.4964, 0.4975, 0.9981], ["Ga", 0.6709, 0.8365, 0.0058], ["Ga", 0.5043, 0.0063, 0.0], ["Ga", 0.6685, 0.3311, 0.9983], ["Ga", 0.842, 0.6628, 0.0039], ["Ga", 0.8388, 0.1768, 0.9996], ["N", 0.1729, 0.6703, 0.0142], ["N", 0.3352, 0.0016, 0.0139], ["N", 0.1711, 0.1679, 0.0144], ["N", 0.3356, 0.5008, 0.0141], ["N", 0.5013, 0.8334, 0.0124], ["N", 0.5017, 0.3344, 0.013], ["N", 0.6717, 0.667, 0.0121], ["N", 0.8397, 0.0046, 0.0125], ["N", 0.6698, 0.168, 0.015], ["N", 0.8318, 0.4953, 0.0149], ["N", 0.0051, 0.834, 0.0126], ["N", 0.0074, 0.3421, 0.0134], ["Ga", 0.1673, 0.6671, 0.0558], ["Ga", 0.3332, 0.0006, 0.056], ["Ga", 0.1686, 0.1679, 0.0563], ["Ga", 0.333, 0.4999, 0.056], ["Ga", 0.4974, 0.8331, 0.0563], ["Ga", 0.5, 0.3327, 0.0555], ["Ga", 0.6661, 0.6645, 0.0569], ["Ga", 0.8362, 0.0031, 0.0565], ["Ga", 0.6669, 0.1673, 0.0565], ["Ga", 0.833, 0.4973, 0.0569], ["Ga", 0.0026, 0.8346, 0.0562], ["Ga", 0.002, 0.3359, 0.0558], ["N", 0.0, 0.5, 0.0705], ["N", 0.1667, 0.8333, 0.0705], ["N", 0.0, 0.0, 0.0705], ["N", 0.1667, 0.3333, 0.0705], ["N", 0.3333, 0.6667, 0.0705], ["N", 0.3333, 0.1667, 0.0705], ["N", 0.5, 0.5, 0.0705], ["N", 0.6667, 0.8333, 0.0705], ["N", 0.5, 0.0, 0.0705], ["N", 0.6667, 0.3333, 0.0705], ["N", 0.8333, 0.6667, 0.0705], ["N", 0.8333, 0.1667, 0.0705], ["Ga", 0.0, 0.5, 0.1131], ["Ga", 0.1667, 0.8333, 0.1131], ["Ga", 0.0, 0.0, 0.1131], ["Ga", 0.1667, 0.3333, 0.1131], ["Ga", 0.3333, 0.6667, 0.1131], ["Ga", 0.3333, 0.1667, 0.1131], ["Ga", 0.5, 0.5, 0.1131], ["Ga", 0.6667, 0.8333, 0.1131], ["Ga", 0.5, 0.0, 0.1131], ["Ga", 0.6667, 0.3333, 0.1131], ["Ga", 0.8333, 0.6667, 0.1131], ["Ga", 0.8333, 0.1667, 0.1131], ["N", 0.1667, 0.6667, 0.127], ["N", 0.3333, 1.0, 0.127], ["N", 0.1667, 0.1667, 0.127], ["N", 0.3333, 0.5, 0.127], ["N", 0.5, 0.8333, 0.127], ["N", 0.5, 0.3333, 0.127], ["N", 0.6667, 0.6667, 0.127], ["N", 0.8333, 1.0, 0.127], ["N", 0.6667, 0.1667, 0.127], ["N", 0.8333, 0.5, 0.127], ["N", 0.0, 0.8333, 0.127], ["N", 1.0, 0.3333, 0.127], ["Ga", 0.1667, 0.6667, 0.1696], ["Ga", 0.3333, 1.0, 0.1696], ["Ga", 0.1667, 0.1667, 0.1696], ["Ga", 0.3333, 0.5, 0.1696], ["Ga", 0.5, 0.8333, 0.1696], ["Ga", 0.5, 0.3333, 0.1696], ["Ga", 0.6667, 0.6667, 0.1696], ["Ga", 0.8333, 1.0, 0.1696], ["Ga", 0.6667, 0.1667, 0.1696], ["Ga", 0.8333, 0.5, 0.1696], ["Ga", 0.0, 0.8333, 0.1696], ["Ga", 1.0, 0.3333, 0.1696], ["N", 0.0, 0.5, 0.1835], ["N", 0.1667, 0.8333, 0.1835], ["N", 0.0, 0.0, 0.1835], ["N", 0.1667, 0.3333, 0.1835], ["N", 0.3333, 0.6667, 0.1835], ["N", 0.3333, 0.1667, 0.1835], ["N", 0.5, 0.5, 0.1835], ["N", 0.6667, 0.8333, 0.1835], ["N", 0.5, 0.0, 0.1835], ["N", 0.6667, 0.3333, 0.1835], ["N", 0.8333, 0.6667, 0.1835], ["N", 0.8333, 0.1667, 0.1835], ["Ga", 0.0, 0.5, 0.2261], ["Ga", 0.1667, 0.8333, 0.2261], ["Ga", 0.0, 0.0, 0.2261], ["Ga", 0.1667, 0.3333, 0.2261], ["Ga", 0.3333, 0.6667, 0.2261], ["Ga", 0.3333, 0.1667, 0.2261], ["Ga", 0.5, 0.5, 0.2261], ["Ga", 0.6667, 0.8333, 0.2261], ["Ga", 0.5, 0.0, 0.2261], ["Ga", 0.6667, 0.3333, 0.2261], ["Ga", 0.8333, 0.6667, 0.2261], ["Ga", 0.8333, 0.1667, 0.2261], ["N", 0.1667, 0.6667, 0.2401], ["N", 0.3333, 1.0, 0.2401], ["N", 0.1667, 0.1667, 0.2401], ["N", 0.3333, 0.5, 0.2401], ["N", 0.5, 0.8333, 0.2401], ["N", 0.5, 0.3333, 0.2401], ["N", 0.6667, 0.6667, 0.2401], ["N", 0.8333, 1.0, 0.2401], ["N", 0.6667, 0.1667, 0.2401], ["N", 0.8333, 0.5, 0.2401], ["N", 0.0, 0.8333, 0.2401], ["N", 1.0, 0.3333, 0.2401], ["H", 0.3333, 1.0, 0.2623], ["H", 0.1667, 0.1667, 0.2623], ["H", 0.3333, 0.5, 0.2623], ["H", 0.5, 0.8333, 0.2623], ["H", 0.6667, 0.6667, 0.2623], ["H", 0.6667, 0.1667, 0.2623], ["H", 0.8333, 0.5, 0.2623], ["H", 0.0, 0.8333, 0.2623], ["H", 1.0, 0.3333, 0.2623], ["O", 0.4778, 0.9741, 0.6502], ["O", 0.8598, 0.5563, 0.7083], ["O", 0.8364, 0.6802, 0.6542], ["Er", 0.6508, 0.4989, 0.6791], ["O", 0.0461, 0.0223, 0.9602], ["O", 0.3192, 0.331, 0.913], ["Ti", 0.0118, 0.6702, 0.6777], ["Er", 0.6721, 0.3034, 0.8737], ["O", 0.3314, 0.7966, 0.7596], ["Ti", 0.8426, 0.8534, 0.6744], ["Ti", 0.9147, 0.7494, 0.7389], ["O", 0.5324, 0.1679, 0.9118], ["Er", 0.5528, 0.8485, 0.8989], ["Er", 0.6312, 0.1681, 0.6737], ["O", 0.3118, 0.6374, 0.9587], ["O", 0.1201, 0.9817, 0.8066], ["O", 0.376, 0.0364, 0.7805], ["Er", 0.1476, 0.6652, 0.9302], ["Ti", 0.7015, 0.4287, 0.7431], ["Ti", 0.8949, 0.9794, 0.8861], ["O", 0.3141, 0.1354, 0.6495], ["O", 0.0421, 0.6984, 0.8916], ["O", 0.2302, 0.1759, 0.7577], ["Er", 0.9071, 0.5171, 0.8045], ["O", 0.3625, 0.2753, 0.8149], ["Er", 0.0107, 0.299, 0.8908], ["O", 0.6661, 0.3329, 0.9591], ["O", 0.4005, 0.6502, 0.6979], ["O", 0.7198, 0.8502, 0.6495], ["O", 0.2634, 0.0355, 0.9031], ["O", 0.8238, 0.2473, 0.7008], ["Ti", 0.0684, 0.808, 0.8623], ["O", 0.1352, 0.6564, 0.7007], ["Er", 0.5274, 0.2142, 0.8091], ["O", 0.5898, 0.1237, 0.7478], ["O", 0.309, 0.4874, 0.7998], ["O", 0.4774, 0.6329, 0.7599], ["O", 0.2166, 0.1689, 0.7001], ["O", 0.8932, 0.0381, 0.6945], ["O", 0.9908, 0.5371, 0.6514], ["O", 0.47, 0.4763, 0.6522], ["O", 0.3643, 0.8744, 0.91], ["O", 0.5518, 0.3469, 0.7696], ["O", 0.5146, 0.0379, 0.9608], ["Ti", 0.3638, 0.0052, 0.937], ["Ti", 0.7048, 0.0707, 0.7307], ["Er", 0.3627, 0.8349, 0.6878], ["O", 0.1669, 0.4956, 0.7508], ["O", 0.0136, 0.7247, 0.7676], ["O", 0.9528, 0.359, 0.8211], ["Ti", 0.4979, 0.9509, 0.7738], ["O", 0.4867, 0.5122, 0.8428], ["Er", 0.522, 0.3579, 0.9322], ["O", 0.3246, 0.0009, 0.702], ["O", 0.0036, 0.713, 0.8284], ["O", 0.4541, 0.1851, 0.8561], ["O", 0.4528, 0.6223, 0.9075], ["O", 0.1581, 0.6007, 0.8038], ["O", 0.6296, 0.0882, 0.8056], ["O", 0.0188, 0.9802, 0.6522], ["Er", 0.5236, 0.5171, 0.7964], ["Ti", 0.9459, 0.2086, 0.6772], ["O", 0.9463, 0.8826, 0.8591], ["O", 0.1174, 0.3047, 0.6511], ["Ti", 0.7101, 0.1845, 0.935], ["O", 0.6938, 0.0271, 0.9227], ["O", 0.4808, 0.4701, 0.7123], ["O", 0.2215, 0.8644, 0.9587], ["O", 0.0827, 0.3194, 0.7053], ["Er", 0.0376, 0.114, 0.7329], ["O", 0.7112, 0.7276, 0.7024], ["Ti", 0.1709, 0.1681, 0.9385], ["O", 0.8442, 0.2195, 0.9621], ["Ti", 0.1442, 0.4142, 0.8203], ["O", 0.0036, 0.8406, 0.7009], ["O", 0.0765, 0.2249, 0.8028], ["O", 0.9224, 0.9038, 0.7554], ["Ti", 0.531, 0.6481, 0.7212], ["O", 0.1665, 0.8301, 0.6551], ["O", 0.3383, 0.1642, 0.9572], ["Er", 0.4026, 0.1605, 0.7365], ["O", 0.726, 0.6547, 0.8168], ["O", 0.5452, 0.0003, 0.8643], ["O", 0.1769, 0.3704, 0.8562], ["O", 0.999, 0.5884, 0.9639], ["O", 0.8408, 0.4124, 0.7607], ["Ti", 0.295, 0.6155, 0.7733], ["O", 0.4446, 0.8318, 0.8081], ["Er", 0.8508, 0.1613, 0.7968], ["Ti", 0.2013, 0.1627, 0.7964], ["O", 0.604, 0.4442, 0.8885], ["O", 0.1612, 0.4828, 0.915], ["O", 0.8114, 0.1739, 0.6484], ["O", 0.5992, 0.3144, 0.7103], ["O", 0.7155, 0.3811, 0.8287], ["Er", 0.8899, 0.8509, 0.8054], ["O", 0.8869, 0.165, 0.7509], ["O", 0.2553, 0.8989, 0.8492], ["O", 0.7717, 0.9546, 0.8138], ["O", 0.4817, 0.498, 0.9588], ["O", 0.6323, 0.9225, 0.7558], ["Ti", 0.3836, 0.0156, 0.877], ["O", 0.1817, 0.313, 0.9601], ["O", 0.7458, 0.8237, 0.8993], ["O", 0.7358, 0.6054, 0.7527], ["O", 0.6555, 0.347, 0.6496], ["O", 0.8239, 0.3054, 0.9037], ["O", 0.0418, 0.1298, 0.9076], ["Er", 0.3681, 0.3355, 0.8651], ["Ti", 0.3287, 0.5068, 0.932], ["Er", 0.6696, 0.6496, 0.8641], ["O", 0.5844, 0.9793, 0.7008], ["Er", 0.2924, 0.3961, 0.6845], ["O", 0.5815, 0.7856, 0.8552], ["Ti", 0.5979, 0.9223, 0.8322], ["Er", 0.9934, 0.447, 0.724], ["O", 0.8587, 0.0953, 0.8674], ["Ti", 0.1973, 0.0235, 0.6765], ["Er", 0.2031, 0.8286, 0.7987]]}, "definitions": "The barrier for holes is the channel's valence edge less the insulator's, and that for electrons is the insulator's conduction edge less the channel's. By our own rule, the glass's valence edge passes over one filled level for every 20 anions, which in oxides usually puts it 0.2 to 0.7 eV under the highest, and with nitrogen can put it further. Its conduction edge passes over up to as many empty levels that are spread over fewer than ten atoms.", "run_times": ["r²SCAN and HSE06 on the channel's crystal in our DFT code (4 atoms): 11 s on 16 vCPUs (Intel Xeon).", "melt, quench and vibrations of the glass with PET-MAD, 6 runs (99 atoms): 1,523 to 1,860 s each on 4 vCPUs (AMD EPYC).", "r²SCAN relaxation of the glass in our DFT code, 6 runs (99 atoms): 269 to 565 s each on 16 vCPUs (Intel Xeon).", "levels of the glass in our DFT code, once with HSE06 and twice with dielectric-dependent PBE0, 6 runs (99 atoms): 310 to 851 s each on 16 vCPUs (Intel Xeon).", "melt and quench of the insulator on the channel with PET-MAD, 10 runs (287 atoms): 720 to 1,606 s each on 16 vCPUs (AMD EPYC, Intel Xeon).", "r²SCAN relaxation of the stack in our DFT code, 10 runs (377 atoms): 509 to 1,516 s each on 16 vCPUs (AMD EPYC, Intel Xeon)."]}